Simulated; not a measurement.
{"formula": "CuZnSi2O6", "space_group": "C2/c", "property": "a calculation that gave no result", "of": {"calculation": "magnetocrystalline anisotropy", "settings": {"functional": "r2SCAN", "self-consistent": false}}, "method": {"name": "magnetocrystalline anisotropy, for the crystal as relaxed in r²SCAN+U (U = 3 eV on Cu)", "program": "dft"}, "notes": ["The remaining notes are on the crystal's structure and ground state.", "In our tests on ten oxides and oxychlorides of divalent Cu, the gap in r²SCAN with a U missed measured ones by 0.4 eV on average, and was from 1.0 too narrow to 0.4 too wide.", "r²SCAN+U can choose the wrong magnetic order, or give one to a crystal that really has none."], "structure": {"cell": {"a": 9.839, "b": 9.277, "c": 5.236, "beta": 112.2}, "sites": [["Cu", "4e", 0, 0.103, 0.25], ["Zn", "4e", 0, 0.7631, 0.25], ["Si", "8f", 0.1992, 0.4141, 0.2417], ["O", "8f", 0.1208, 0.0899, 0.634], ["O", "8f", 0.1229, 0.2615, 0.1273], ["O", "8f", 0.148, 0.4714, 0.4854]], "relaxed_in": "r²SCAN+U (U = 3 eV on Cu)", "starting_structure": "a calculated one from the Materials Project"}, "ground_state": {"method": "r²SCAN+U", "program": "dft", "energy_above_hull_meV_per_atom": 39, "magnetic_order": "antiferromagnetic"}, "notes_on_the_results": {"notes": ["The anisotropy is not settled, since second variation couldn't be solved, and self-consistent runs alone aren't made for an order of so low a symmetry. The finest k-mesh has 45 points, with a smearing of 0.05 eV."]}, "run_times": {"this_calculation": ["r²SCAN single point with force-theorem magnetic anisotropy, stopped by an error (20 atoms, 45 k-points, spin-polarised): 34 s on 16 vCPUs (AMD EPYC).", "r²SCAN single point (20 atoms, 45 k-points, spin-polarised): 36 s on 4 vCPUs (AMD EPYC).", "pymatgen, Ewald sums of magnetic dipoles: 1 s on 4 vCPUs (AMD EPYC).", "Together these used 12 vCPU-minutes."]}}